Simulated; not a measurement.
{"material": "amorphous Mg₀.₆Al₀.₄O₁.₂ on monolayer MoS₂", "family": "amorphous insulators on monolayer channels", "design": {"channel": "MoS2", "host": "Mg", "guest": "Al", "share": 0.4, "nitrogen": 0}, "what": "one periodic stack of amorphous Mg₀.₆Al₀.₄O₁.₂ and monolayer MoS₂, with two interfaces", "formula": "Al26Mg39Mo12H8O82S24", "method": "A stack is periodic, with one perfect trigonal prismatic sheet of 12 formula units between the two faces of a film of the insulator. The film was melted and quenched alone by the learned potential PET-MAD, with every mass set to 25 u, and four hydrogens on each face, which extra anions balance (two H₂O in an oxide). Restraints kept it within 21 Å, the anions apart, and each hydrogen on an anion near its face. That potential, with D3's dispersion, laid the sheet on the film and set the stack's height. Then r²SCAN+rVV10 relaxed its atoms for up to about eight steps at Γ, and r²SCAN at one other k-point lined up the sheet and the film's middle by the potentials at their atoms. The insulator's edges are medians over 6 cells of the glass alone, which PET-MAD quenched and r²SCAN relaxed. They are from PBE0 with 1/ε∞ of exact exchange, in one snapshot of PET-MAD's zero-point and 300 K vibrations. The sheet is cut from the 2H crystal, as r²SCAN+rVV10 relaxes that. Its edges are the free sheet's in HSE06, each moved as spin–orbit coupling moves r²SCAN's. The code is our DFT code, but for the crystal, the spin–orbit shifts and the glass's ε∞, which are VASP's.", "check_against_measurements": {"summary": "This method failed its check, against 20 barriers for holes by photoemission on MoS₂ and WS₂ of one or more layers. A change of insulator was 1.31 eV off (root mean square), where 0.5 was allowed and predicting no change gives 1.28. The values were 1.0 eV off, and the worst, one each of TiO₂ and ZnO, 2.5 eV. Three changes of channel on silica were 0.95 eV off, against 0.57. Six conduction edges by internal photoemission were from 0.4 eV too low to 1.4 eV too high. These figures are from before hydrogen was tethered to the anions in the melt. The channel's gap, which the barrier for electrons subtracts, is unchecked, as are the density, the permittivity and the bonds.", "properties": {}}, "caveats": ["The barriers rest on the dipoles of the film's faces, which the potential and the assumed amount of hydrogen set, and the standard errors leave that out. The potential feels no long-range field, and nothing keeps a film unpolarised. So a stack's barriers are for the film's middle, between faces whose own can differ by 2 eV. An insulator that is grown on a sheet may meet it quite differently, and its screening of the sheet's gap isn't included.", "A stack has a gap if r²SCAN gives it over 0.3 eV at its one k-point. The others are averaged in, and the mean is unsound if they are the majority.", "By our own rule, a cell is partly crystallised if its cations' strongest Bragg peak is over half a perfect crystal's. Glassy ones have 0.15 to 0.4 of it, and some lie between.", "The hybrid's gaps of these glasses can miss those of real films by about 2 eV either way. Silica's is 9.9 eV against a measured 8.9 (Afanas'ev and Stesmans, 2000).", "The quick quench leaves defects in some films, such as molecules of water, or silicon with under four anions."], "this_stack": {"electron_barrier_ev": 3.14, "hole_barrier_ev": 1.17, "r2scan_gap_at_one_k_point_ev": 0.774}, "mean_of_all_stacks": {"electron_barrier_ev": 2.762, "hole_barrier_ev": 1.548, "percent_with_a_gap": 100.0}, "partly_crystallised": false, "strongest_bragg_peak_of_the_cations": 0.198, "closest_pair_across_without_hydrogen": {"atoms": "S–O", "angstrom": 3.03}, "hydrogens_on_no_anion": 0, "oxygens_with_two_or_more_hydrogens": 0, "quench_ps": 15.3, "structure_from_learned_potential": {"lattice_angstrom": [[11.0, 0.0, 0.0], [-5.5, 9.526, 0.0], [0.0, 0.0, 26.51]], "sites_fractional": [["Mo", 0.1714, 0.6799, 0.0573], ["S", 0.8392, 0.3476, 0.999], ["S", 0.8401, 0.3472, 0.1163], ["Mo", 0.3413, 0.0143, 0.0581], ["S", 0.0053, 0.6802, 0.999], ["S", 0.0068, 0.681, 0.1165], ["Mo", 0.1729, 0.1834, 0.0583], ["S", 0.8401, 0.8479, 0.9987], ["S", 0.8396, 0.8482, 0.1165], ["Mo", 0.3394, 0.5138, 0.0572], ["S", 0.0072, 0.1806, 0.9988], ["S", 0.0058, 0.1818, 0.1164], ["Mo", 0.5063, 0.8474, 0.0571], ["S", 0.1732, 0.5148, 0.9979], ["S", 0.1704, 0.5132, 0.1151], ["Mo", 0.5068, 0.3478, 0.0579], ["S", 0.1748, 0.0169, 0.0015], ["S", 0.172, 0.0141, 0.1156], ["Mo", 0.6749, 0.6815, 0.0576], ["S", 0.3397, 0.3469, 0.9991], ["S", 0.3404, 0.3491, 0.1167], ["Mo", 0.841, 0.0145, 0.0576], ["S", 0.5075, 0.6802, 0.9988], ["S", 0.508, 0.6822, 0.1152], ["Mo", 0.6734, 0.1818, 0.0578], ["S", 0.3375, 0.8459, 0.9987], ["S", 0.3392, 0.8459, 0.1161], ["Mo", 0.8404, 0.5141, 0.0581], ["S", 0.5069, 0.1813, 0.9992], ["S", 0.507, 0.1813, 0.1167], ["Mo", 0.0047, 0.8462, 0.0578], ["S", 0.6751, 0.5149, 0.9997], ["S", 0.6737, 0.515, 0.1165], ["Mo", 0.0055, 0.3465, 0.057], ["S", 0.6751, 0.0163, 0.9994], ["S", 0.673, 0.0142, 0.1159], ["Mg", 0.8635, 0.1672, 0.2669], ["O", 0.9867, 0.0481, 0.6887], ["Mg", 0.9752, 0.6455, 0.2975], ["O", 0.8356, 0.6449, 0.445], ["Mg", 0.6467, 0.2275, 0.8059], ["Mg", 0.9678, 0.6754, 0.5033], ["Al", 0.0795, 0.6505, 0.7002], ["O", 0.0857, 0.9352, 0.3075], ["O", 0.9779, 0.1726, 0.7777], ["Mg", 0.4594, 0.9668, 0.8376], ["O", 0.8742, 0.1799, 0.5063], ["Al", 0.5982, 0.3183, 0.4022], ["O", 0.5991, 0.2901, 0.5719], ["O", 0.8598, 0.4507, 0.2657], ["Mg", 0.0974, 0.955, 0.6745], ["Mg", 0.7138, 0.5469, 0.8512], ["Al", 0.2708, 0.7045, 0.7885], ["O", 0.0384, 0.6811, 0.5751], ["Mg", 0.1236, 0.0983, 0.7648], ["O", 0.2878, 0.2784, 0.3119], ["O", 0.3524, 0.7134, 0.4879], ["O", 0.7413, 0.8489, 0.5021], ["Mg", 0.395, 0.1852, 0.2783], ["O", 0.6808, 0.6193, 0.7311], ["O", 0.4886, 0.4723, 0.5051], ["O", 0.2576, 0.7967, 0.8424], ["Mg", 0.155, 0.1067, 0.3504], ["O", 0.4885, 0.0667, 0.7688], ["O", 0.1598, 0.7041, 0.2666], ["O", 0.3577, 0.8315, 0.3942], ["O", 0.748, 0.123, 0.709], ["O", 0.589, 0.9875, 0.4712], ["Al", 0.9054, 0.8738, 0.3053], ["O", 0.3236, 0.5715, 0.2169], ["O", 0.747, 0.8975, 0.7424], ["O", 0.4796, 0.6623, 0.5793], ["O", 0.2038, 0.5377, 0.553], ["Mg", 0.6722, 0.5095, 0.4811], ["Mg", 0.8956, 0.0073, 0.6207], ["O", 0.6756, 0.9841, 0.3691], ["Mg", 0.8334, 0.8196, 0.4392], ["O", 0.3812, 0.084, 0.4974], ["Al", 0.0742, 0.5489, 0.5918], ["Mg", 0.2364, 0.6855, 0.3434], ["O", 0.7772, 0.5842, 0.5457], ["Al", 0.5383, 0.1205, 0.466], ["O", 0.8895, 0.0723, 0.8752], ["O", 0.2546, 0.5228, 0.318], ["Al", 0.4892, 0.6372, 0.8207], ["Mg", 0.8108, 0.7918, 0.7795], ["O", 0.2232, 0.2187, 0.8292], ["O", 0.5137, 0.8711, 0.8969], ["O", 0.576, 0.6349, 0.3128], ["O", 0.3367, 0.8307, 0.589], ["O", 0.7602, 0.3889, 0.3702], ["O", 0.0913, 0.9213, 0.8962], ["O", 0.503, 0.8273, 0.3073], ["Mg", 0.5038, 0.2804, 0.6341], ["O", 0.1484, 0.5941, 0.6519], ["O", 0.14, 0.5273, 0.8026], ["Al", 0.5541, 0.0038, 0.3257], ["Mg", 0.4239, 0.2854, 0.8469], ["O", 0.5131, 0.4165, 0.4015], ["Mg", 0.4881, 0.4398, 0.3301], ["O", 0.0505, 0.6399, 0.3605], ["O", 0.8684, 0.0099, 0.2945], ["O", 0.6768, 0.0432, 0.8198], ["O", 0.2441, 0.0586, 0.7219], ["Al", 0.1807, 0.5488, 0.4832], ["Mg", 0.1946, 0.879, 0.5645], ["Mg", 0.1452, 0.5245, 0.2492], ["Mg", 0.7002, 0.9088, 0.866], ["O", 0.0399, 0.2012, 0.3602], ["O", 0.1714, 0.1585, 0.505], ["O", 0.029, 0.1911, 0.588], ["O", 0.4894, 0.3115, 0.7076], ["Mg", 0.3439, 0.7808, 0.6605], ["O", 0.5296, 0.7125, 0.4122], ["Mg", 0.8129, 0.5686, 0.7047], ["O", 0.4982, 0.1002, 0.6617], ["Al", 0.4233, 0.1229, 0.719], ["Mg", 0.8904, 0.701, 0.6126], ["O", 0.0291, 0.5505, 0.4719], ["O", 0.6944, 0.1614, 0.2942], ["Al", 0.3697, 0.718, 0.5548], ["Al", 0.6334, 0.054, 0.6561], ["O", 0.2989, 0.0644, 0.2226], ["Al", 0.8892, 0.2209, 0.5704], ["O", 0.516, 0.1316, 0.3993], ["Al", 0.6133, 0.7861, 0.3518], ["Al", 0.2077, 0.0356, 0.4743], ["Mg", 0.6631, 0.7724, 0.6825], ["O", 0.544, 0.4402, 0.8924], ["O", 0.7804, 0.8005, 0.6211], ["O", 0.3558, 0.5635, 0.8668], ["O", 0.341, 0.2883, 0.5881], ["O", 0.4208, 0.486, 0.7811], ["Mg", 0.057, 0.2211, 0.4622], ["O", 0.6068, 0.3883, 0.8012], ["Mg", 0.6705, 0.7155, 0.5575], ["Mg", 0.4306, 0.6468, 0.2764], ["O", 0.9141, 0.607, 0.8349], ["Mg", 0.3213, 0.7026, 0.8951], ["Mg", 0.9204, 0.543, 0.4106], ["Mg", 0.2262, 0.9016, 0.2669], ["Mg", 0.0522, 0.0521, 0.8616], ["O", 0.3949, 0.0152, 0.3107], ["O", 0.6292, 0.3108, 0.4691], ["O", 0.0476, 0.3222, 0.2632], ["O", 0.8512, 0.3194, 0.8233], ["Al", 0.9605, 0.4925, 0.8022], ["O", 0.103, 0.8723, 0.4995], ["Al", 0.1651, 0.156, 0.573], ["O", 0.9952, 0.7453, 0.6801], ["Mg", 0.3238, 0.9822, 0.381], ["O", 0.5696, 0.3403, 0.2962], ["Mg", 0.4203, 0.5049, 0.4395], ["Mg", 0.3633, 0.4654, 0.5594], ["O", 0.2426, 0.757, 0.7295], ["O", 0.9069, 0.391, 0.581], ["O", 0.1235, 0.9935, 0.6015], ["Mg", 0.593, 0.9475, 0.7515], ["Al", 0.7647, 0.0109, 0.4816], ["O", 0.8097, 0.8453, 0.3646], ["O", 0.2082, 0.0502, 0.4095], ["Al", 0.7621, 0.4336, 0.5807], ["O", 0.8916, 0.0373, 0.4333], ["Mg", 0.2304, 0.4041, 0.8184], ["Al", 0.8614, 0.1639, 0.8262], ["O", 0.4551, 0.7661, 0.7919], ["O", 0.9431, 0.5259, 0.7383], ["Al", 0.5421, 0.4486, 0.7511], ["O", 0.7546, 0.0836, 0.6067], ["O", 0.7601, 0.4991, 0.6397], ["O", 0.4959, 0.1516, 0.8657], ["Al", 0.8719, 0.0742, 0.7261], ["O", 0.8369, 0.7066, 0.2779], ["Al", 0.1572, 0.3356, 0.3143], ["O", 0.6713, 0.7192, 0.8378], ["O", 0.2132, 0.4242, 0.4557], ["O", 0.0044, 0.9158, 0.8016], ["Al", 0.4665, 0.8196, 0.4384], ["Mg", 0.4556, 0.2786, 0.5264], ["Al", 0.8599, 0.0406, 0.3662], ["Al", 0.7195, 0.3309, 0.3071], ["O", 0.5432, 0.8696, 0.6768], ["Mg", 0.0722, 0.8035, 0.8398], ["H", 0.3537, 0.5982, 0.183], ["H", 0.822, 0.4604, 0.2342], ["H", 0.7353, 0.6562, 0.286], ["H", 0.2421, 0.0806, 0.1993], ["H", 0.5255, 0.1724, 0.9004], ["H", 0.5376, 0.9189, 0.9291], ["H", 0.1377, 0.9299, 0.9274], ["H", 0.5062, 0.4842, 0.9133]]}, "structure_after_r2scan": {"lattice_angstrom": [[11.0, 0.0, 0.0], [-5.5, 9.526, 0.0], [0.0, 0.0, 26.51]], "sites_fractional": [["Mo", 0.1696, 0.7411, 0.0582], ["S", 0.8353, 0.4075, 0.9994], ["S", 0.8376, 0.4065, 0.1175], ["Mo", 0.3371, 0.0744, 0.059], ["S", 0.0018, 0.7396, 0.9998], ["S", 0.0046, 0.7414, 0.118], ["Mo", 0.1702, 0.2421, 0.0586], ["S", 0.8362, 0.9058, 0.9995], ["S", 0.8382, 0.9088, 0.1178], ["Mo", 0.3367, 0.5731, 0.059], ["S", 0.0036, 0.2402, 0.9989], ["S", 0.0027, 0.2414, 0.1171], ["Mo", 0.5032, 0.9068, 0.0587], ["S", 0.1727, 0.576, 0.9984], ["S", 0.1676, 0.5731, 0.1164], ["Mo", 0.5034, 0.4072, 0.0591], ["S", 0.1705, 0.0758, 0.0004], ["S", 0.1693, 0.0747, 0.117], ["Mo", 0.6714, 0.7406, 0.0596], ["S", 0.3377, 0.4076, 0.9999], ["S", 0.3364, 0.4073, 0.1182], ["Mo", 0.8372, 0.0738, 0.0581], ["S", 0.5044, 0.7382, 0.0011], ["S", 0.5037, 0.7408, 0.1178], ["Mo", 0.6696, 0.2405, 0.0587], ["S", 0.3368, 0.9081, 0.9996], ["S", 0.3362, 0.9066, 0.1177], ["Mo", 0.8373, 0.5741, 0.0592], ["S", 0.503, 0.2409, 0.0001], ["S", 0.5033, 0.2401, 0.1181], ["Mo", 0.0031, 0.9069, 0.0585], ["S", 0.6709, 0.5745, 0.0006], ["S", 0.6705, 0.5734, 0.1185], ["Mo", 0.0029, 0.4069, 0.0574], ["S", 0.6699, 0.074, 0.9996], ["S", 0.6706, 0.0737, 0.1174], ["Mg", 0.8654, 0.1562, 0.2691], ["O", 0.987, 0.0286, 0.6916], ["Mg", 0.9728, 0.6319, 0.2916], ["O", 0.8448, 0.634, 0.4431], ["Mg", 0.6487, 0.2131, 0.8058], ["Mg", 0.9747, 0.6604, 0.502], ["Al", 0.0779, 0.6305, 0.701], ["O", 0.0783, 0.9245, 0.305], ["O", 0.9761, 0.1549, 0.7802], ["Mg", 0.4582, 0.9539, 0.8378], ["O", 0.8795, 0.1616, 0.5086], ["Al", 0.6087, 0.3092, 0.3991], ["O", 0.6031, 0.269, 0.5701], ["O", 0.8614, 0.4317, 0.2626], ["Mg", 0.0975, 0.9344, 0.676], ["Mg", 0.7126, 0.5297, 0.8529], ["Al", 0.269, 0.6917, 0.7889], ["O", 0.0394, 0.6619, 0.5752], ["Mg", 0.122, 0.0797, 0.7655], ["O", 0.2871, 0.2672, 0.31], ["O", 0.3578, 0.6975, 0.4895], ["O", 0.7452, 0.8334, 0.4997], ["Mg", 0.3923, 0.1712, 0.2773], ["O", 0.6824, 0.602, 0.7323], ["O", 0.4954, 0.4559, 0.5039], ["O", 0.2554, 0.7839, 0.8428], ["Mg", 0.1505, 0.0934, 0.3488], ["O", 0.4884, 0.0522, 0.77], ["O", 0.1369, 0.6925, 0.2487], ["O", 0.3578, 0.826, 0.3998], ["O", 0.7478, 0.1064, 0.7112], ["O", 0.5961, 0.9759, 0.4698], ["Al", 0.8972, 0.8572, 0.3027], ["O", 0.3221, 0.5833, 0.2122], ["O", 0.7455, 0.8797, 0.7441], ["O", 0.4822, 0.6441, 0.5797], ["O", 0.2047, 0.5216, 0.5531], ["Mg", 0.6808, 0.4959, 0.4793], ["Mg", 0.9027, 0.9909, 0.6222], ["O", 0.6723, 0.9667, 0.3671], ["Mg", 0.841, 0.8079, 0.4373], ["O", 0.389, 0.0752, 0.4912], ["Al", 0.0756, 0.5306, 0.5925], ["Mg", 0.2568, 0.6791, 0.3482], ["O", 0.7818, 0.5664, 0.5447], ["Al", 0.5467, 0.1088, 0.4617], ["O", 0.8876, 0.0559, 0.8779], ["O", 0.248, 0.5089, 0.3146], ["Al", 0.489, 0.6213, 0.8214], ["Mg", 0.8102, 0.7742, 0.7806], ["O", 0.224, 0.2037, 0.8311], ["O", 0.5077, 0.8587, 0.898], ["O", 0.572, 0.6255, 0.3103], ["O", 0.3378, 0.8127, 0.5904], ["O", 0.7687, 0.3843, 0.3654], ["O", 0.1055, 0.9173, 0.8999], ["O", 0.4791, 0.8072, 0.3117], ["Mg", 0.5163, 0.2705, 0.634], ["O", 0.1469, 0.5733, 0.6531], ["O", 0.142, 0.5151, 0.806], ["Al", 0.5482, 0.994, 0.3283], ["Mg", 0.4248, 0.2698, 0.8479], ["O", 0.5186, 0.403, 0.3986], ["Mg", 0.4905, 0.4293, 0.3279], ["O", 0.0662, 0.6375, 0.3525], ["O", 0.8511, 0.9852, 0.2905], ["O", 0.6764, 0.0284, 0.8213], ["O", 0.2444, 0.0405, 0.7234], ["Al", 0.186, 0.5341, 0.4833], ["Mg", 0.1936, 0.8593, 0.5664], ["Mg", 0.1361, 0.5148, 0.2479], ["Mg", 0.697, 0.893, 0.8668], ["O", 0.0291, 0.1839, 0.3517], ["O", 0.1742, 0.1411, 0.507], ["O", 0.0352, 0.1767, 0.5903], ["O", 0.4918, 0.2964, 0.7085], ["Mg", 0.3442, 0.7619, 0.6614], ["O", 0.5224, 0.6949, 0.4108], ["Mg", 0.8092, 0.5447, 0.7043], ["O", 0.503, 0.087, 0.6629], ["Al", 0.424, 0.1076, 0.7192], ["Mg", 0.8885, 0.6796, 0.6122], ["O", 0.0399, 0.5421, 0.4674], ["O", 0.6891, 0.146, 0.2935], ["Al", 0.3714, 0.7002, 0.5562], ["Al", 0.6356, 0.0378, 0.6574], ["O", 0.2896, 0.0547, 0.2204], ["Al", 0.8928, 0.2029, 0.5726], ["O", 0.5269, 0.1201, 0.3937], ["Al", 0.6075, 0.7726, 0.3512], ["Al", 0.2107, 0.0213, 0.4742], ["Mg", 0.6648, 0.757, 0.6824], ["O", 0.5428, 0.423, 0.8958], ["O", 0.783, 0.7835, 0.6211], ["O", 0.3604, 0.546, 0.8694], ["O", 0.3479, 0.2726, 0.5882], ["O", 0.4211, 0.4715, 0.7817], ["Mg", 0.0603, 0.2057, 0.4666], ["O", 0.6063, 0.3729, 0.8027], ["Mg", 0.6743, 0.7022, 0.5564], ["Mg", 0.4248, 0.6357, 0.2749], ["O", 0.915, 0.5919, 0.8386], ["Mg", 0.3187, 0.6852, 0.8919], ["Mg", 0.9363, 0.5428, 0.4052], ["Mg", 0.2151, 0.8876, 0.265], ["Mg", 0.0526, 0.0388, 0.8631], ["O", 0.3853, 0.9995, 0.3101], ["O", 0.6406, 0.2982, 0.4651], ["O", 0.0501, 0.3092, 0.2568], ["O", 0.8519, 0.305, 0.8264], ["Al", 0.9609, 0.4779, 0.805], ["O", 0.1109, 0.8583, 0.5002], ["Al", 0.1708, 0.1407, 0.5749], ["O", 0.9928, 0.7235, 0.6801], ["Mg", 0.3216, 0.9722, 0.3816], ["O", 0.5696, 0.3294, 0.2921], ["Mg", 0.4244, 0.487, 0.439], ["Mg", 0.3689, 0.448, 0.558], ["O", 0.2418, 0.74, 0.7297], ["O", 0.9092, 0.373, 0.5817], ["O", 0.1252, 0.9768, 0.6033], ["Mg", 0.593, 0.9317, 0.7525], ["Al", 0.7701, 0.9972, 0.4809], ["O", 0.808, 0.8309, 0.3635], ["O", 0.2035, 0.0386, 0.4091], ["Al", 0.7643, 0.4141, 0.5793], ["O", 0.8959, 0.029, 0.4313], ["Mg", 0.2307, 0.388, 0.8194], ["Al", 0.8607, 0.1485, 0.8285], ["O", 0.4524, 0.7507, 0.795], ["O", 0.9426, 0.5096, 0.7409], ["Al", 0.542, 0.4327, 0.7519], ["O", 0.7595, 0.066, 0.6092], ["O", 0.7533, 0.4754, 0.6389], ["O", 0.4963, 0.1372, 0.8679], ["Al", 0.8714, 0.057, 0.7281], ["O", 0.8321, 0.6906, 0.2747], ["Al", 0.1551, 0.3216, 0.3093], ["O", 0.6697, 0.7026, 0.8396], ["O", 0.2176, 0.4072, 0.4569], ["O", 0.002, 0.8992, 0.805], ["Al", 0.4687, 0.8059, 0.4404], ["Mg", 0.4612, 0.2622, 0.5254], ["Al", 0.8559, 0.0244, 0.3643], ["Al", 0.7181, 0.3179, 0.3036], ["O", 0.5435, 0.853, 0.6781], ["Mg", 0.0719, 0.7902, 0.8428], ["H", 0.3401, 0.6663, 0.1939], ["H", 0.83, 0.4403, 0.2295], ["H", 0.7308, 0.6392, 0.282], ["H", 0.2204, 0.0735, 0.2062], ["H", 0.5312, 0.1623, 0.9019], ["H", 0.5283, 0.914, 0.9283], ["H", 0.1851, 0.9483, 0.9217], ["H", 0.4982, 0.4735, 0.9083]]}, "definitions": "The barrier for holes is the channel's valence edge less the insulator's, and that for electrons is the insulator's conduction edge less the channel's. By our own rule, the glass's valence edge passes over one filled level for every 20 anions, which in oxides usually puts it 0.2 to 0.7 eV under the highest, and with nitrogen can put it further. Its conduction edge passes over up to as many empty levels that are spread over fewer than ten atoms.", "run_times": ["r²SCAN and HSE06 on the channel in our DFT code, 2 runs (3 to 12 atoms): 8 to 30 s each on 16 vCPUs (AMD EPYC, Intel Xeon).", "melt, quench and vibrations of the glass with PET-MAD, 6 runs (132 atoms): 1,480 to 3,333 s each on 4 vCPUs (AMD EPYC, Intel Xeon).", "r²SCAN relaxation of the glass in our DFT code, 6 runs (132 atoms): 103 to 296 s each on 16 vCPUs (AMD EPYC).", "levels of the glass in our DFT code, once with HSE06 and twice with dielectric-dependent PBE0, 6 runs (132 atoms): 271 to 443 s each on 16 vCPUs (AMD EPYC).", "melt and quench of the film with PET-MAD, 16 runs (155 atoms): 2,309 to 3,369 s each on 4 vCPUs (AMD EPYC).", "relaxation of the sheet on the film with PET-MAD and D3, 16 runs (191 atoms): 580 to 854 s each on 4 vCPUs (AMD EPYC).", "r²SCAN+rVV10 relaxation of the stack in our DFT code, 16 runs (191 atoms): 63 to 221 s each on 16 vCPUs (AMD EPYC, Intel Xeon)."]}